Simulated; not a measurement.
{"formula": "Mn4GeC2As", "space_group": "P-6m2", "property": "relaxed structure and formation energy", "method": {"name": "r²SCAN", "program": "dft", "known_error": "On magnetic metals in our tests, it missed measured formation enthalpies by 0.08 eV per atom and volumes by 2% on average. Its competing phases and elements may have used any of our builds. Put on one zero, their energies agreed within 0.13 meV per atom in nine of ten, but about one magnetic run in fifty ended in another state."}, "notes": ["A learned potential took the relaxation's first steps, and DFT finished it. No distortion of lower symmetry was looked for, except any that an order of spins or orbitals brings, so the crystal may be unstable against one.", "The hull is built from a list of measured and predicted phases of these elements, in the same method. Most of those were relaxed by a learned potential and then loosely by DFT, which in a few left the potential's cell as it was.", "In our tests the cohesive energies of 22 transition metals missed by 0.4 eV per atom on average, and a compound carries its elements' errors in proportion.", "The states at the Fermi level are averaged over about 0.1 eV.", "A label such as Mn1 counts that element's sites, in the structure's order.", "Our list of phases has no other structure of this formula, so none was compared.", "r²SCAN can give a metal moments that are too large, or that the real one lacks, and can choose the wrong order."], "structure": {"cell": {"a": 3.029, "c": 11.51}, "sites": [["Mn", "2g", 0, 0, 0.3417], ["Mn", "2h", "1/3", "2/3", 0.1653], ["Ge", "1a", 0, 0, 0], ["C", "2i", "2/3", "1/3", 0.2523], ["As", "1d", "1/3", "2/3", 0.5]], "relaxed_in": "r²SCAN", "before_relaxation": {"source": "a calculated one from the Open Quantum Materials Database", "space_group": "P-6m2", "cell": {"a": 2.994, "c": 11.534}, "sites": [["Mn", "2g", 0, 0, 0.339], ["Mn", "2h", "1/3", "2/3", 0.1654], ["Ge", "1a", 0, 0, 0], ["C", "2i", "2/3", "1/3", 0.251], ["As", "1d", "1/3", "2/3", 0.5]]}}, "values": {"formation_energy_eV_per_atom": -0.041, "energy_above_hull_meV_per_atom": 173, "cohesive_energy_eV_per_atom": 4.4, "band_gap_eV": 0.0, "states_at_fermi_level_per_eV_per_atom": 0.34, "unenhanced_sommerfeld_coefficient_mJ_per_K2_per_mol_of_atoms": 0.8, "density_g_per_cm3": 7.1, "volume_Å3_per_atom": 11.43, "magnetic_order": "antiferromagnetic", "kind_of_order_is_decided_in_this_method": true, "net_moment_μB_per_formula_unit": 0.0, "dimensions_of_bonding": 3, "is_polar": false, "nearest_neighbours_Å": {"Mn–C": 2.02, "Mn–As": 2.53, "Mn–Ge": 2.58}, "neighbours": {"Mn1": "3 C at 2.03 Å, 3 As at 2.53 Å and 9 Mn (3 at 2.68 and 6 at 3.03 Å) [MnC₃As₃ octahedron, angles 74 to 97°]", "Mn2": "3 C at 2.02 Å, 3 Ge at 2.58 Å and 9 Mn (3 at 2.68 and 6 at 3.03 Å)", "Ge": "6 Mn at 2.58 Å and 6 Ge at 3.03 Å", "C": "6 Mn (3 at 2.02 and 3 at 2.03 Å)", "As": "6 Mn at 2.53 Å and 6 As at 3.03 Å"}, "lowest_mixture_of_other_formulas": [{"formula": "Mn3GeC", "space_group": "Cmcm", "share_of_atoms": 0.391, "formation_energy_eV_per_atom": -0.142, "structure_is_by_analogy": true}, {"formula": "Mn3As2", "space_group": "Ibam", "share_of_atoms": 0.312, "formation_energy_eV_per_atom": -0.43, "structure_is_from": "our own calculations"}, {"formula": "C", "share_of_atoms": 0.172}, {"formula": "Mn5Ge3", "space_group": "P6_3/mcm", "share_of_atoms": 0.125, "formation_energy_eV_per_atom": -0.193, "structure_is_from": "the Materials Project"}], "energy_above_that_mixture_meV_per_atom": 173}, "notes_on_the_results": {"notes": ["Through its 3 C and 3 As, Mn1 shares a face with 1 Mn, edges with 9 Mn, and corners with 9 Mn (Mn–C/As–Mn 139 to 179°). Through its 3 C, Mn2 shares edges with 3 Mn, and corners with 9 Mn (Mn–C–Mn 97 to 179°). That count leaves out Ge.", "The formation energy is relative to antiferromagnetic δ-Mn (lower in r²SCAN than its usual form), diamond Ge, graphite and black As (not its usual form).", "The Mn₃GeC in the mixture lies 27 meV per atom below a measured form, which is in space group I4/mcm (COD 1534293)."]}, "run_times": {"relaxation_and_ground_state": ["The learned potential PET-OMat, first guess at the structure, which DFT may not use (8 atoms): 8 s on 4 vCPUs (AMD EPYC).", "r²SCAN single point, 19 runs: from 12 s (8 atoms, 128 k-points, spin-polarised) to 61 s (8 atoms, 1,280 k-points, spin-polarised) on 4 vCPUs (Intel Xeon), summing to 8.8 min.", "r²SCAN single point, 12 runs (spin-polarised): from 9 s (16 atoms, 216 k-points, light settings) to 40 s (16 atoms, 900 k-points) on 16 vCPUs, summing to 3.2 min.", "r²SCAN relaxation, 7 runs (spin-polarised): from 13 s (8 atoms, 588 k-points, 6 steps) to 77 s (16 atoms, 900 k-points, 8 steps) on 16 vCPUs, summing to 3.8 min.", "r²SCAN single point with band energies (8 atoms, 1,280 k-points, bands at 298 k-points, spin-polarised): 22 s on 16 vCPUs (AMD EPYC).", "Together these used 2.6 vCPU-hours."]}}